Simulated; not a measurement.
{"formula": "EuAmZrTiO6", "space_group": "F-43m", "property": "optical response and colour of a metal", "method": {"name": "r²SCAN+U (U = 1.4 eV on Ti)", "program": "dft", "known_error": "In our tests on 21 metals, its reflectance near 633 nm missed the measured one by 4 percentage points in the median, but by 19 to 28 in copper, TiN and AuAl₂, and in an earlier test by 38 in VN."}, "notes": ["The spectrum is that of independent particles, without local fields or spin–orbit coupling. The free electrons' damping isn't calculated, but taken as 0.1 eV. The transitions between bands are smeared by 0.1 eV, and their lifetimes, which would smooth peaks and dips, are left out.", "A reflectance is a flat surface's at normal incidence, and the colour is that of its mirror reflection in daylight. They and ε are means over polarisations. The film is free-standing and has that mean ε, and the sunlight is AM1.5G. The sphere is far smaller than the wavelength, and a value for a range is a mean over photon energy.", "The remaining notes are on the crystal's structure and ground state.", "Nearly all the compounds of Am from which the hull is built are copies of like elements' compounds, so a missing competing phase is likelier than usual.", "r²SCAN can make the volume of a compound of divalent Eu 5% too small.", "A partly filled 5f shell has several states in r²SCAN, and a calculation can end in one that is up to 0.1 eV per atom above the lowest, with another gap and another ranking of the magnetic orders. In our tests against measurement, r²SCAN bound trivalent americium too weakly, by about 0.8 eV for each Am atom, and tetravalent by 0.4. So it can make americium divalent where it really isn't.", "The ground state's moments on americium are the spins alone, without the orbital moments that spin–orbit coupling brings. In trivalent americium, the usual kind, the orbital moment cancels the spin, so americium may really have no moment.", "r²SCAN+U can choose the wrong magnetic order, or give one to a crystal that really has none."], "caution": "Some of these results are doubtful; see the notes after them.", "structure": {"cell": {"a": 8.047}, "sites": [["Eu", "4a", 0, 0, 0], ["Am", "4b", 0.5, 0.5, 0.5], ["Zr", "4c", 0.25, 0.25, 0.25], ["Ti", "4d", 0.75, 0.75, 0.75], ["O", "24g", 0.507, 0.25, 0.25]], "relaxed_in": "r²SCAN+U (U = 1.4 eV on Ti)", "starting_structure": "a guess, made by putting other elements into another crystal's structure, with its cell estimated from like compounds, by learned potentials and a fit to DFT's volumes"}, "values": {"unscreened_plasma_energy_of_free_electrons_eV": null, "lowest_plasmon_eV": null, "interband_onset_eV": null, "reflectance_percent": {"450 nm": 19, "550 nm": 16, "633 nm": 12, "650 nm": 12}, "permittivity_at_633_nm": {"ε1": 4.3, "ε2": 0.38}, "interband_ε2": {"0.5 eV": 7.1, "0.75 eV": 5.8, "1 eV": 6.3, "1.25 eV": 6.7, "1.5 eV": 2.2, "2 eV": 0.37, "3 eV": 2.6, "5 eV": 4.4}, "colour_CIELAB": {"L*": 47, "a*": -5, "b*": -6, "C*": 8}, "sunlight_absorbed_by_an_opaque_piece_percent": 81, "daylight_through_a_10_nm_film_percent": 88, "absorption_of_a_small_sphere_in_water_um2_per_um3": {"400 to 700 nm": 4.1, "700 to 1350 nm": 8.6}, "mean_interband_ε2_from_800_to_2500_nm": 5.7}, "ground_state": {"method": "r²SCAN+U", "program": "dft", "energy_above_hull_meV_per_atom": 62, "magnetic_order": "ferromagnetic"}, "notes_on_the_results": {"notes": ["In this method it is a semimetal, whose few free carriers depend on how the Fermi level is smeared. Their plasma energy comes out about 0.5 eV, which is too rough to count as a value, and the plasmon gets none either.", "Up to 8 eV, the mean ε₂ of the transitions between bands has local peaks of 7.2 at 1.1 eV, 2.6 at 3.0 eV, 5.0 at 5.2 eV and 6.8 at 6.9 eV. It is already over 1 at 0.3 eV, the lowest energy that is looked at, so no onset is given. But it falls under 1 higher up. Counting only energies below 5 eV, it stays there longest from 1.67 eV, and that stretch ends at 2.40 eV.", "Between 0.5 and 5 eV, a small sphere of it in water absorbs with its most prominent peak at 1.39 eV, where its cross-section for each volume is 16 μm² per μm³ and ε is 1.1 + 3.9i. By 5 eV that cross-section has risen further, to 19. The sphere's plasmon needs ε₁ near −3.5 and a small ε₂.", "These are the figures of the magnetic order that is given, and can change much with that order. The plasma energy and colour can be far off if the moments are false. Correlation, which makes the electrons of a narrow f band heavier, is left out, so the real plasma energies are probably lower. r²SCAN+U misplaces the f levels of Eu and Am, so the transitions from or to them are unreliable.", "The remaining notes are on the crystal's structure and ground state.", "r²SCAN puts europium's filled 4f states too high, which often closes a gap, and then makes its magnetic order unreliable. In that functional the crystal's electrons nearly fill whole bands, so the real one may well be a semiconductor. r²SCAN puts the filled 5f levels of americium too high and the empty ones too low, which can close a gap, and then makes its magnetic order unreliable.", "Spin–orbit coupling takes the ground state's density of states at the Fermi level from 0.12 to 0.19 per eV per atom."]}, "run_times": {"this_property": ["r²SCAN+U single point with independent-particle optics (10 atoms, 864 k-points, 76 empty bands, k·p interpolation between the k-points, spin-polarised): 49 min on 4 vCPUs (Intel Xeon)."]}}